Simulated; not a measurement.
{"material": "amorphous Hf₀.₉B₀.₁O₁.₄₂N₀.₃₅ on Si", "family": "amorphous insulators on silicon, germanium and other cubic channels", "design": {"channel": "Si", "host": "Hf", "guest": "B", "share": 0.1, "nitrogen": 0.2}, "what": "one cell of amorphous Hf₀.₉B₀.₁O₁.₄₂N₀.₃₅", "formula": "Hf35B4N14O55", "method": "Quenched from the melt with the learned potential PET-MAD, which also gave the vibrations, and relaxed with its cell in r²SCAN (our DFT code). The gap with vibrations is from one snapshot, so its difference from the gap at rest is noisy. A gap is at Γ. It passes over one filled level for every 20 anions, and up to as many empty ones that are spread over fewer than ten atoms. The optical permittivity is from r²SCAN in VASP.", "check_against_measurements": {"summary": "This method failed its check, against internal photoemission from one group on 12 channels and photoemission from seven groups on silicon. Between channels, a change in the insulator's conduction edge over the channel's valence edge was 0.68 eV off (root mean square), where 0.5 was allowed and predicting no change gives 0.70. A change of insulator was 0.69 eV off for electrons, against 0.64, and 0.87 for holes, against 0.92. Without silica, both were about twice as far off as predicting no change. Against internal photoemission, the conduction edges of insulators other than silica lay 0.5 eV too low on silicon, on average, and 0.5 eV too high on germanium. Barriers for holes were 0.7 eV too high on average, and Al₂O₃'s and HfO₂'s on silicon 0.9 to 2.3 eV too high. Nine of the alloy channels weren't compared, SiGe among them. The channel's gap, which the barrier for electrons subtracts, is unchecked, as are the density, the permittivity and the bonds.", "properties": {}}, "caveats": ["By our own rule, a cell is partly crystallised if its cations' strongest Bragg peak is over half a perfect crystal's. Glassy ones have 0.15 to 0.4 of it, and some lie between.", "The hybrid's gaps of these glasses can miss those of real films by about 2 eV either way. Silica's is 9.9 eV against a measured 8.9 (Afanas'ev and Stesmans, 2000)."], "quench_ps": 13.8, "partly_crystallised": false, "density_g_cm3": 9.072, "optical_permittivity_zz": 4.638, "gap_ev": {"r2scan": 3.68, "hse06": 4.593, "dielectric_dependent_pbe0": 5.054, "dielectric_dependent_pbe0_with_vibrations": 4.959}, "cations": {"B": {"anions_around": 3.25, "median_bond_angstrom": 1.454}, "Hf": {"anions_around": 6.371, "median_bond_angstrom": 2.126}}, "largest_force_left_ev_angstrom": 0.047, "structure_from_learned_potential": {"lattice_angstrom": [[11.072, 0.0, 0.0], [0.0, 11.072, 0.0], [0.0, 0.0, 11.072]], "sites_fractional": [["Hf", 0.5676, 0.6654, 0.6416], ["O", 0.538, 0.8628, 0.6545], ["N", 0.327, 0.8667, 0.485], ["Hf", 0.1183, 0.8015, 0.1793], ["Hf", 0.7299, 0.8748, 0.8137], ["Hf", 0.0047, 0.3834, 0.589], ["O", 0.3266, 0.2883, 0.5879], ["Hf", 0.5944, 0.9356, 0.0775], ["Hf", 0.4166, 0.986, 0.6057], ["O", 0.0749, 0.0871, 0.9154], ["Hf", 0.9387, 0.3338, 0.1818], ["N", 0.4124, 0.9944, 0.0271], ["O", 0.177, 0.4376, 0.6462], ["Hf", 0.3847, 0.6559, 0.175], ["Hf", 0.3529, 0.5818, 0.8369], ["Hf", 0.1891, 0.4481, 0.2872], ["Hf", 0.8406, 0.693, 0.5283], ["O", 0.4982, 0.1531, 0.7076], ["Hf", 0.1393, 0.9239, 0.5077], ["O", 0.182, 0.582, 0.4026], ["O", 0.6517, 0.5166, 0.3495], ["O", 0.6616, 0.737, 0.4668], ["O", 0.6145, 0.4997, 0.592], ["Hf", 0.4177, 0.1266, 0.887], ["O", 0.6783, 0.4242, 0.9876], ["O", 0.4271, 0.6169, 0.3666], ["B", 0.9187, 0.5862, 0.7931], ["O", 0.2458, 0.0698, 0.5808], ["O", 0.9396, 0.4565, 0.7538], ["N", 0.379, 0.2115, 0.0701], ["N", 0.67, 0.795, 0.9743], ["O", 0.9894, 0.7012, 0.0975], ["O", 0.5714, 0.2138, 0.9376], ["O", 0.3851, 0.7013, 0.992], ["Hf", 0.5309, 0.3443, 0.0554], ["O", 0.1383, 0.7464, 0.5767], ["O", 0.321, 0.3341, 0.3646], ["N", 0.5718, 0.2985, 0.4641], ["O", 0.1659, 0.8681, 0.0183], ["Hf", 0.6849, 0.9278, 0.5239], ["O", 0.9434, 0.1598, 0.1589], ["O", 0.3599, 0.4686, 0.1954], ["N", 0.1244, 0.3704, 0.1238], ["Hf", 0.258, 0.337, 0.9987], ["Hf", 0.2967, 0.682, 0.4903], ["O", 0.2448, 0.7367, 0.8089], ["N", 0.8463, 0.2814, 0.5707], ["O", 0.2017, 0.4994, 0.9177], ["O", 0.9885, 0.4992, 0.2698], ["B", 0.9227, 0.5547, 0.3589], ["O", 0.886, 0.8929, 0.9041], ["O", 0.7561, 0.0063, 0.0752], ["B", 0.2847, 0.385, 0.6535], ["O", 0.8703, 0.8655, 0.4863], ["O", 0.0114, 0.6343, 0.8717], ["Hf", 0.9199, 0.0726, 0.0021], ["N", 0.5094, 0.0672, 0.2111], ["O", 0.2667, 0.2257, 0.8488], ["O", 0.7691, 0.6414, 0.1199], ["O", 0.0579, 0.2074, 0.646], ["N", 0.9036, 0.5113, 0.482], ["O", 0.9357, 0.6647, 0.6851], ["Hf", 0.5224, 0.3326, 0.6393], ["N", 0.7696, 0.0649, 0.4118], ["O", 0.5394, 0.6204, 0.8191], ["O", 0.0656, 0.8556, 0.3476], ["O", 0.6049, 0.9978, 0.8753], ["O", 0.8612, 0.6611, 0.3405], ["Hf", 0.2215, 0.206, 0.4499], ["Hf", 0.842, 0.8079, 0.075], ["Hf", 0.8975, 0.1111, 0.5707], ["Hf", 0.6697, 0.681, 0.2697], ["N", 0.0588, 0.9453, 0.6831], ["O", 0.3862, 0.6413, 0.6406], ["Hf", 0.0638, 0.5459, 0.0317], ["Hf", 0.9054, 0.9628, 0.3202], ["O", 0.3808, 0.429, 0.7241], ["Hf", 0.6541, 0.61, 0.9756], ["O", 0.5289, 0.8071, 0.2147], ["Hf", 0.399, 0.9449, 0.3214], ["O", 0.1921, 0.621, 0.1545], ["O", 0.0916, 0.3283, 0.4148], ["O", 0.6673, 0.3274, 0.7507], ["Hf", 0.7481, 0.3916, 0.4571], ["Hf", 0.0767, 0.7709, 0.7438], ["O", 0.9725, 0.928, 0.1463], ["Hf", 0.3128, 0.8604, 0.9353], ["O", 0.8031, 0.3188, 0.3044], ["N", 0.7585, 0.0196, 0.674], ["O", 0.7684, 0.8481, 0.245], ["O", 0.2698, 0.0693, 0.3395], ["O", 0.5661, 0.3082, 0.2272], ["O", 0.3224, 0.9878, 0.7915], ["O", 0.5523, 0.5825, 0.1354], ["Hf", 0.6852, 0.1481, 0.7963], ["O", 0.4127, 0.4402, 0.9593], ["O", 0.297, 0.8139, 0.2343], ["O", 0.9163, 0.4252, 0.0237], ["Hf", 0.1478, 0.0935, 0.7563], ["Hf", 0.615, 0.1542, 0.3479], ["B", 0.4264, 0.0987, 0.1141], ["N", 0.5261, 0.0206, 0.4569], ["N", 0.8337, 0.1977, 0.8912], ["O", 0.732, 0.7524, 0.6775], ["Hf", 0.8126, 0.3804, 0.8701], ["O", 0.0251, 0.065, 0.4405], ["O", 0.7994, 0.5812, 0.8523], ["Hf", 0.4859, 0.43, 0.3353]]}, "structure_after_r2scan": {"lattice_angstrom": [[11.142, -0.085, 0.128], [-0.085, 11.117, 0.045], [0.128, 0.045, 10.888]], "sites_fractional": [["Hf", 0.5676, 0.6654, 0.6399], ["O", 0.5398, 0.862, 0.6532], ["N", 0.3308, 0.8656, 0.4837], ["Hf", 0.1182, 0.7987, 0.1763], ["Hf", 0.733, 0.8762, 0.8123], ["Hf", 0.0057, 0.3857, 0.5882], ["O", 0.3232, 0.2883, 0.589], ["Hf", 0.5942, 0.9383, 0.0733], ["Hf", 0.4203, 0.9835, 0.6036], ["O", 0.0745, 0.1005, 0.9162], ["Hf", 0.9374, 0.3264, 0.1898], ["N", 0.4083, 0.9935, 0.033], ["O", 0.1794, 0.4433, 0.6392], ["Hf", 0.3826, 0.6563, 0.1782], ["Hf", 0.3502, 0.582, 0.8383], ["Hf", 0.1888, 0.4439, 0.2885], ["Hf", 0.8447, 0.6985, 0.5277], ["O", 0.499, 0.1505, 0.7062], ["Hf", 0.1442, 0.9253, 0.5018], ["O", 0.1877, 0.5854, 0.3945], ["O", 0.6534, 0.5146, 0.351], ["O", 0.6653, 0.7368, 0.4675], ["O", 0.6118, 0.4984, 0.593], ["Hf", 0.4157, 0.1241, 0.8869], ["O", 0.6718, 0.4251, 0.9861], ["O", 0.4337, 0.62, 0.3718], ["B", 0.9187, 0.5862, 0.7945], ["O", 0.2519, 0.0681, 0.5812], ["O", 0.9406, 0.4575, 0.7557], ["N", 0.3738, 0.2106, 0.0697], ["N", 0.6725, 0.7954, 0.975], ["O", 0.9878, 0.6984, 0.1017], ["O", 0.5671, 0.2133, 0.935], ["O", 0.3878, 0.7013, 0.9918], ["Hf", 0.5239, 0.3422, 0.0539], ["O", 0.1383, 0.748, 0.5743], ["O", 0.3178, 0.3302, 0.3646], ["N", 0.5697, 0.2981, 0.4672], ["O", 0.1649, 0.8682, 0.012], ["Hf", 0.6876, 0.9289, 0.5193], ["O", 0.9388, 0.1504, 0.1717], ["O", 0.3595, 0.4718, 0.2013], ["N", 0.1215, 0.3663, 0.1255], ["Hf", 0.2525, 0.332, 0.9949], ["Hf", 0.2969, 0.6821, 0.4923], ["O", 0.2438, 0.7352, 0.8097], ["N", 0.8502, 0.2808, 0.5745], ["O", 0.1972, 0.4951, 0.9162], ["O", 0.9869, 0.497, 0.2669], ["B", 0.9209, 0.5535, 0.3577], ["O", 0.8875, 0.8979, 0.9024], ["O", 0.7561, 0.0063, 0.0794], ["B", 0.2836, 0.3872, 0.6513], ["O", 0.8737, 0.8701, 0.4846], ["O", 0.0089, 0.6332, 0.8757], ["Hf", 0.9192, 0.0725, 0.0019], ["N", 0.5133, 0.0741, 0.2085], ["O", 0.2708, 0.2235, 0.8429], ["O", 0.7664, 0.6411, 0.1191], ["O", 0.0666, 0.2089, 0.6383], ["N", 0.9028, 0.5108, 0.4835], ["O", 0.9369, 0.6666, 0.6857], ["Hf", 0.5179, 0.3312, 0.645], ["N", 0.775, 0.0678, 0.4106], ["O", 0.5388, 0.6191, 0.8193], ["O", 0.0663, 0.8597, 0.3434], ["O", 0.6057, 0.9975, 0.8774], ["O", 0.8616, 0.6593, 0.3391], ["Hf", 0.2162, 0.203, 0.4518], ["Hf", 0.8429, 0.8059, 0.0764], ["Hf", 0.8998, 0.1115, 0.5677], ["Hf", 0.6675, 0.6806, 0.2732], ["N", 0.062, 0.9458, 0.683], ["O", 0.3869, 0.6424, 0.6426], ["Hf", 0.0596, 0.5425, 0.0365], ["Hf", 0.9115, 0.9718, 0.3123], ["O", 0.3772, 0.4303, 0.7246], ["Hf", 0.6508, 0.6103, 0.9761], ["O", 0.5293, 0.8113, 0.2166], ["Hf", 0.4019, 0.9457, 0.3161], ["O", 0.1924, 0.621, 0.1471], ["O", 0.0879, 0.3275, 0.4118], ["O", 0.6681, 0.327, 0.7485], ["Hf", 0.7456, 0.3933, 0.4668], ["Hf", 0.0776, 0.7719, 0.7462], ["O", 0.9756, 0.9267, 0.1384], ["Hf", 0.3155, 0.8586, 0.9358], ["O", 0.7936, 0.3127, 0.3104], ["N", 0.7586, 0.0195, 0.6717], ["O", 0.774, 0.8461, 0.2482], ["O", 0.2684, 0.0638, 0.3427], ["O", 0.5627, 0.3135, 0.2271], ["O", 0.3243, 0.9848, 0.7923], ["O", 0.5499, 0.5858, 0.1393], ["Hf", 0.6859, 0.1489, 0.7936], ["O", 0.4074, 0.4397, 0.9614], ["O", 0.2955, 0.8131, 0.2328], ["O", 0.9115, 0.4172, 0.0301], ["Hf", 0.1499, 0.095, 0.7527], ["Hf", 0.6211, 0.1596, 0.3451], ["B", 0.4246, 0.0997, 0.1156], ["N", 0.5313, 0.0216, 0.4533], ["N", 0.8304, 0.1967, 0.8926], ["O", 0.7327, 0.752, 0.6786], ["Hf", 0.8111, 0.3802, 0.8736], ["O", 0.0322, 0.0691, 0.4371], ["O", 0.7989, 0.5797, 0.8536], ["Hf", 0.4855, 0.4308, 0.3392]]}, "run_times": ["r²SCAN and HSE06 on the channel's crystal in our DFT code (8 atoms): 26 s on 16 vCPUs (Intel Xeon).", "melt, quench and vibrations of the glass with PET-MAD, 6 runs (108 atoms): 950 to 2,471 s each on 4 vCPUs (AMD EPYC, Intel Xeon).", "r²SCAN relaxation of the glass in our DFT code, 6 runs (108 atoms): 266 to 826 s each on 16 vCPUs (AMD EPYC, Intel Xeon).", "levels of the glass in our DFT code, once with HSE06 and twice with dielectric-dependent PBE0, 6 runs (108 atoms): 494 to 884 s each on 16 vCPUs (AMD EPYC, Intel Xeon).", "melt and quench of the insulator on the channel with PET-MAD, 10 runs (219 atoms): 576 to 1,188 s each on 16 vCPUs (AMD EPYC, Intel Xeon).", "r²SCAN relaxation of the stack in our DFT code, 10 runs (219 atoms): 165 to 407 s each on 16 vCPUs (AMD EPYC, Intel Xeon)."]}